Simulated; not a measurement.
{"formula": "LaAgZnF6", "space_group": "P4_2nm", "property": "band gap under pressure", "method": {"name": "r²SCAN, from cells of slightly less and more volume with the shape and atoms relaxed, at 0 K", "program": "dft", "known_error": "In our tests of r²SCAN on nine mostly stiff crystals without moments, the gap's dE/d ln V was on average 1.0 eV from the measured one and its dE/dP 7 meV per GPa, though a soft crystal's error per GPa can be many times that."}, "notes": ["The remaining notes are on the crystal's structure and ground state.", "r²SCAN puts Cu's and Ag's filled d levels too high, so such a compound's gap is typically 1 to 2 eV too narrow, and can close."], "caution": "Some of these results are doubtful; see the notes after them.", "structure": {"cell": {"a": 5.246, "c": 10.471}, "sites": [["Ag", "2a", 0, 0, 0], ["La", "2a", 0, 0, 0.3271], ["Zn", "2a", 0, 0, 0.6643], ["F", "4c", 0.1789, 0.1789, 0.5143], ["F", "4c", 0.188, 0.188, 0.806], ["F", "4c", 0.2288, 0.2288, 0.1738]], "relaxed_in": "r²SCAN", "starting_structure": "a calculated one from the Alexandria database"}, "values": {"gap_slope_with_pressure_meV_per_GPa": -27.0, "gap_slope_with_log_volume_eV": 1.95, "least_direct_gap_slope_with_log_volume_eV": 2.05, "hydrostatic_bulk_modulus_GPa": 72.0}, "ground_state": {"method": "r²SCAN", "program": "dft", "energy_above_hull_meV_per_atom": 128, "band_gap_eV": 3.13, "magnetic_order": "none"}, "notes_on_the_results": {"notes": ["With 2% less and more volume (steps of 0.02 in ln V), and the shape and atoms relaxed, the pressure changes by +1.51 and −1.37 GPa, which is a bulk modulus of 72.0 GPa. Each 1% of volume changes a by 0.42% and c by 0.15%.", "The r²SCAN gap changes by −39 meV when squeezed and by +39 meV when stretched, so dE/d ln V is 1.95 eV and dE/dP is −27.0 meV per GPa.", "The least direct gap changes by −41 meV when squeezed and by +41 meV when stretched, so its dE/d ln V is 2.05 eV and its dE/dP is −28.4 meV per GPa.", "A small strain leads to a lower energy, so the structure may be unstable, and these results are for it with its symmetry kept."]}, "run_times": {"this_property": ["r²SCAN relaxation in a fixed cell, 5 runs (18 atoms, 128 k-points): from 7 s (1 step) to 24 s (5 steps) on 16 vCPUs (AMD EPYC), summing to 75 s.", "r²SCAN single point with band energies, 3 runs (18 atoms, 36 k-points, bands at 16 k-points): 13 to 16 s each on 4 vCPUs (AMD EPYC), summing to 42 s.", "Together these used 23 vCPU-minutes."]}}